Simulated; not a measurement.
{"material": "amorphous Mg₀.₉Ga₀.₁O₁.₀₅ on 4H-SiC", "family": "amorphous insulators on GaN and silicon carbide", "design": {"channel": "4H-SiC", "host": "Mg", "guest": "Ga", "share": 0.1, "nitrogen": 0}, "what": "one cell of amorphous Mg₀.₉Ga₀.₁O₁.₀₅", "formula": "Ga6Mg58O67", "method": "Quenched from the melt with the learned potential PET-MAD, which also gave the vibrations, and relaxed with its cell in r²SCAN (our DFT code). The gap with vibrations is from one snapshot, so its difference from the gap at rest is noisy. A gap is at Γ. It passes over one filled level for every 20 anions, and up to as many empty ones that are spread over fewer than ten atoms. The optical permittivity is from r²SCAN in VASP.", "check_against_measurements": {"summary": "Barriers for holes were compared with 18 photoemission values from three groups, mostly of simple oxides on GaN. A change of insulator within one group's values was 0.63 eV off, against 1.03 eV for predicting no change, but among the metal oxides alone it was hardly better than predicting no change. Barriers for electrons failed the same check (1.6 eV off, no better than no change), and oxynitrides, the interface's own dipole and the other properties are unchecked.", "properties": {"barrier for holes": {"bar": "missed, with an error in a change of 0.63 eV, where 0.5 was allowed and predicting no change gives 1.03", "least_change_taken_as_resolved": "0.65 eV"}}, "failed": {"barrier for electrons": "an error in a change of 1.63 eV, against a bar of 0.50 and 1.60 for predicting no change"}}, "known_limit": "Against 12 measured cases on GaN and SiC, ten of this method's conduction edges were within about 0.8 eV, as often high as low. MgO's was about 3 eV too low, and that of an oxide of Al and Ti 1.5 eV too high. So a change in the barrier for electrons between insulators was no better than predicting none.", "caveats": ["By our own rule, a cell is partly crystallised if its cations' strongest Bragg peak is over half a perfect crystal's. Glassy ones have 0.15 to 0.4 of it, and some lie between.", "The hybrid's gaps of these glasses can miss those of real films by about 2 eV either way. Silica's is 9.9 eV against a measured 8.9 (Afanas'ev and Stesmans, 2000), and MgO's barriers on GaN are 2.3 eV for holes and 0.1 for electrons, against a measured 1.2 and 2.8 (Supardan and colleagues, 2019)."], "quench_ps": 14.1, "partly_crystallised": true, "density_g_cm3": 3.182, "optical_permittivity_zz": 2.954, "gap_ev": {"r2scan": 3.158, "hse06": 4.125, "dielectric_dependent_pbe0": 5.69, "dielectric_dependent_pbe0_with_vibrations": 5.384}, "cations": {"Ga": {"anions_around": 4.0, "median_bond_angstrom": 1.854}, "Mg": {"anions_around": 4.379, "median_bond_angstrom": 2.0}}, "largest_force_left_ev_angstrom": 0.036, "structure_from_learned_potential": {"lattice_angstrom": [[11.48, 0.0, 0.0], [0.0, 11.48, 0.0], [0.0, 0.0, 11.48]], "sites_fractional": [["Mg", 0.7872, 0.6766, 0.2191], ["Mg", 0.9333, 0.2825, 0.919], ["Mg", 0.2903, 0.268, 0.2361], ["Mg", 0.3794, 0.2753, 0.6911], ["O", 0.3928, 0.1861, 0.0931], ["O", 0.9111, 0.1834, 0.3271], ["O", 0.3548, 0.5391, 0.3744], ["O", 0.4965, 0.7515, 0.4866], ["Mg", 0.7509, 0.0507, 0.5414], ["O", 0.2703, 0.6873, 0.6428], ["Mg", 0.6478, 0.0232, 0.0335], ["O", 0.9975, 0.3541, 0.7593], ["O", 0.6383, 0.1607, 0.9394], ["Mg", 0.1563, 0.9111, 0.3278], ["O", 0.1495, 0.938, 0.7332], ["O", 0.3341, 0.2907, 0.8645], ["Mg", 0.9955, 0.9434, 0.658], ["Mg", 0.0638, 0.2768, 0.3121], ["Mg", 0.8699, 0.4162, 0.1905], ["O", 0.6647, 0.6249, 0.414], ["O", 0.7586, 0.025, 0.1746], ["O", 0.792, 0.5109, 0.5787], ["Mg", 0.5978, 0.5323, 0.0848], ["O", 0.6615, 0.1593, 0.4315], ["Mg", 0.6589, 0.938, 0.2866], ["Mg", 0.3922, 0.3863, 0.4428], ["O", 0.9896, 0.5089, 0.0067], ["O", 0.5513, 0.2731, 0.7388], ["Mg", 0.3125, 0.534, 0.7088], ["Mg", 0.2455, 0.215, 0.0033], ["Ga", 0.7997, 0.1778, 0.2071], ["Mg", 0.7073, 0.1684, 0.7769], ["O", 0.4069, 0.7013, 0.1965], ["Mg", 0.8403, 0.2762, 0.4582], ["Mg", 0.6101, 0.2624, 0.5761], ["O", 0.9011, 0.6525, 0.3522], ["Mg", 0.1226, 0.0522, 0.0985], ["Mg", 0.6148, 0.4057, 0.8263], ["O", 0.7723, 0.3843, 0.8906], ["Mg", 0.0294, 0.668, 0.0639], ["O", 0.157, 0.6537, 0.1831], ["O", 0.3158, 0.4102, 0.6001], ["Mg", 0.1478, 0.8962, 0.9073], ["Mg", 0.7021, 0.2946, 0.0207], ["Mg", 0.2441, 0.0714, 0.7833], ["O", 0.2881, 0.4137, 0.1107], ["O", 0.8647, 0.2718, 0.0893], ["Mg", 0.2502, 0.1571, 0.5126], ["O", 0.2983, 0.8076, 0.9614], ["Mg", 0.3899, 0.0252, 0.1542], ["O", 0.0309, 0.818, 0.5489], ["O", 0.4481, 0.2711, 0.3126], ["O", 0.2019, 0.4992, 0.8324], ["Mg", 0.4929, 0.319, 0.1441], ["O", 0.7379, 0.921, 0.9344], ["Mg", 0.6205, 0.3688, 0.3255], ["Mg", 0.0383, 0.505, 0.8444], ["Mg", 0.8263, 0.525, 0.9681], ["Mg", 0.0861, 0.6703, 0.6069], ["Mg", 0.7485, 0.7632, 0.0019], ["O", 0.0853, 0.7299, 0.9127], ["Mg", 0.4033, 0.8827, 0.4191], ["O", 0.7909, 0.4043, 0.3492], ["O", 0.6624, 0.7896, 0.2018], ["O", 0.1017, 0.2924, 0.9546], ["Mg", 0.9383, 0.445, 0.6307], ["O", 0.9845, 0.9205, 0.3067], ["O", 0.2532, 0.806, 0.4143], ["O", 0.2098, 0.054, 0.9509], ["Mg", 0.5025, 0.6202, 0.3271], ["Mg", 0.915, 0.8153, 0.4243], ["O", 0.2365, 0.9448, 0.183], ["O", 0.921, 0.0636, 0.5657], ["Mg", 0.2682, 0.7829, 0.133], ["O", 0.9882, 0.9752, 0.0202], ["Ga", 0.5374, 0.6604, 0.8432], ["O", 0.879, 0.1395, 0.8293], ["Mg", 0.9478, 0.7386, 0.8206], ["O", 0.0313, 0.4291, 0.2429], ["O", 0.5923, 0.678, 0.9928], ["O", 0.9712, 0.601, 0.7137], ["O", 0.5607, 0.3982, 0.4874], ["O", 0.436, 0.1717, 0.5401], ["O", 0.5309, 0.4791, 0.2261], ["O", 0.3734, 0.9367, 0.5813], ["Mg", 0.4163, 0.7862, 0.6435], ["O", 0.1187, 0.562, 0.4796], ["Mg", 0.9398, 0.2089, 0.6682], ["O", 0.8058, 0.6652, 0.8755], ["Mg", 0.3592, 0.4382, 0.9473], ["Mg", 0.1059, 0.3978, 0.0878], ["Mg", 0.4738, 0.1913, 0.9031], ["O", 0.1581, 0.031, 0.4523], ["O", 0.8873, 0.7547, 0.1062], ["Ga", 0.8832, 0.9952, 0.8993], ["O", 0.2154, 0.2014, 0.6756], ["O", 0.8927, 0.8902, 0.7765], ["O", 0.4874, 0.9992, 0.3165], ["O", 0.7751, 0.2426, 0.6196], ["O", 0.1475, 0.2029, 0.1752], ["Mg", 0.2718, 0.6476, 0.4669], ["Mg", 0.9009, 0.916, 0.157], ["Ga", 0.5061, 0.1434, 0.3909], ["O", 0.7439, 0.8929, 0.4327], ["Mg", 0.9927, 0.0566, 0.4144], ["O", 0.6534, 0.0259, 0.6787], ["Ga", 0.6573, 0.7716, 0.4963], ["Mg", 0.0626, 0.5796, 0.3164], ["Mg", 0.3117, 0.5544, 0.2088], ["O", 0.6102, 0.5554, 0.7389], ["O", 0.5392, 0.3976, 0.9881], ["O", 0.3987, 0.5828, 0.8537], ["Mg", 0.6999, 0.8798, 0.7591], ["Mg", 0.7798, 0.6174, 0.7152], ["Mg", 0.1576, 0.3961, 0.5151], ["O", 0.9957, 0.3283, 0.5175], ["Mg", 0.4832, 0.0403, 0.6582], ["O", 0.7631, 0.5336, 0.1248], ["Mg", 0.6175, 0.5296, 0.5676], ["Mg", 0.5221, 0.7828, 0.1095], ["Mg", 0.4211, 0.9129, 0.903], ["O", 0.4996, 0.9415, 0.0546], ["Ga", 0.8071, 0.5433, 0.4238], ["Mg", 0.244, 0.6683, 0.8809], ["O", 0.6581, 0.2616, 0.1886], ["O", 0.7212, 0.7559, 0.6385], ["Mg", 0.2025, 0.8961, 0.5652], ["Mg", 0.1673, 0.3196, 0.7994], ["O", 0.516, 0.8096, 0.7845], ["O", 0.414, 0.0566, 0.8101], ["O", 0.223, 0.2907, 0.398]]}, "structure_after_r2scan": {"lattice_angstrom": [[11.419, -0.001, -0.161], [-0.001, 11.579, -0.017], [-0.161, -0.017, 11.448]], "sites_fractional": [["Mg", 0.7847, 0.6766, 0.218], ["Mg", 0.9318, 0.2823, 0.9203], ["Mg", 0.2901, 0.2689, 0.2367], ["Mg", 0.3779, 0.2748, 0.6916], ["O", 0.3957, 0.1847, 0.0899], ["O", 0.9106, 0.1831, 0.3281], ["O", 0.3594, 0.5422, 0.3761], ["O", 0.4969, 0.7571, 0.4836], ["Mg", 0.7508, 0.051, 0.5429], ["O", 0.2745, 0.6861, 0.6427], ["Mg", 0.6491, 0.0226, 0.0305], ["O", 0.995, 0.353, 0.762], ["O", 0.6398, 0.1605, 0.9402], ["Mg", 0.1551, 0.9119, 0.3244], ["O", 0.1532, 0.9365, 0.7327], ["O", 0.3333, 0.2903, 0.8644], ["Mg", 0.996, 0.9421, 0.6587], ["Mg", 0.0634, 0.2735, 0.3072], ["Mg", 0.8654, 0.4122, 0.196], ["O", 0.6619, 0.6233, 0.4195], ["O", 0.756, 0.0235, 0.1757], ["O", 0.7898, 0.5097, 0.581], ["Mg", 0.597, 0.5316, 0.0849], ["O", 0.6609, 0.1593, 0.4322], ["Mg", 0.656, 0.9381, 0.2885], ["Mg", 0.3909, 0.3882, 0.4436], ["O", 0.9917, 0.5134, 0.0055], ["O", 0.5509, 0.2719, 0.7386], ["Mg", 0.3146, 0.5336, 0.709], ["Mg", 0.2436, 0.2165, 0.0044], ["Ga", 0.7976, 0.1763, 0.2062], ["Mg", 0.7074, 0.1688, 0.7783], ["O", 0.4067, 0.6983, 0.1902], ["Mg", 0.8393, 0.275, 0.4589], ["Mg", 0.6094, 0.2619, 0.5767], ["O", 0.8986, 0.6514, 0.3548], ["Mg", 0.1231, 0.0513, 0.0969], ["Mg", 0.6122, 0.4056, 0.8256], ["O", 0.7713, 0.3841, 0.8922], ["Mg", 0.0271, 0.6715, 0.0626], ["O", 0.1558, 0.6522, 0.1829], ["O", 0.3152, 0.4096, 0.6011], ["Mg", 0.1531, 0.8965, 0.9064], ["Mg", 0.7006, 0.2958, 0.0211], ["Mg", 0.2443, 0.0718, 0.7835], ["O", 0.2892, 0.4119, 0.1119], ["O", 0.8647, 0.2699, 0.0912], ["Mg", 0.2482, 0.1594, 0.5114], ["O", 0.3036, 0.8093, 0.9592], ["Mg", 0.3902, 0.0243, 0.1498], ["O", 0.0313, 0.8172, 0.5506], ["O", 0.4483, 0.2734, 0.3122], ["O", 0.2035, 0.4998, 0.8312], ["Mg", 0.4912, 0.3207, 0.1432], ["O", 0.7384, 0.9211, 0.9318], ["Mg", 0.6178, 0.3699, 0.3273], ["Mg", 0.0392, 0.5034, 0.8451], ["Mg", 0.8264, 0.5246, 0.9694], ["Mg", 0.0872, 0.6688, 0.6038], ["Mg", 0.753, 0.7635, 0.9923], ["O", 0.0883, 0.7328, 0.9148], ["Mg", 0.401, 0.8864, 0.4188], ["O", 0.7894, 0.4048, 0.3527], ["O", 0.6541, 0.7834, 0.2199], ["O", 0.1021, 0.2982, 0.9561], ["Mg", 0.9352, 0.4415, 0.6329], ["O", 0.9818, 0.9196, 0.3084], ["O", 0.2511, 0.8068, 0.4133], ["O", 0.2067, 0.0568, 0.9498], ["Mg", 0.5055, 0.6249, 0.3239], ["Mg", 0.9137, 0.8152, 0.4241], ["O", 0.2366, 0.9418, 0.1803], ["O", 0.9227, 0.0636, 0.5666], ["Mg", 0.2678, 0.7809, 0.131], ["O", 0.9866, 0.9734, 0.0242], ["Ga", 0.5389, 0.6603, 0.8432], ["O", 0.8801, 0.1384, 0.831], ["Mg", 0.9517, 0.7379, 0.8158], ["O", 0.0307, 0.4273, 0.2432], ["O", 0.5987, 0.6784, 0.9937], ["O", 0.9751, 0.5998, 0.7113], ["O", 0.5602, 0.3964, 0.4889], ["O", 0.4343, 0.1712, 0.5387], ["O", 0.5303, 0.4808, 0.2251], ["O", 0.3737, 0.9364, 0.5818], ["Mg", 0.4199, 0.787, 0.6406], ["O", 0.1211, 0.5632, 0.4765], ["Mg", 0.9411, 0.2074, 0.6703], ["O", 0.812, 0.6631, 0.8734], ["Mg", 0.3563, 0.4383, 0.9461], ["Mg", 0.1048, 0.4036, 0.0881], ["Mg", 0.4724, 0.1904, 0.9076], ["O", 0.1587, 0.032, 0.4492], ["O", 0.8834, 0.7554, 0.1079], ["Ga", 0.8842, 0.9948, 0.8991], ["O", 0.213, 0.2003, 0.6751], ["O", 0.8952, 0.89, 0.7771], ["O", 0.484, 0.001, 0.3166], ["O", 0.7759, 0.2424, 0.6213], ["O", 0.1492, 0.1991, 0.175], ["Mg", 0.2729, 0.6497, 0.4641], ["Mg", 0.8986, 0.9161, 0.1574], ["Ga", 0.5044, 0.1446, 0.3901], ["O", 0.745, 0.8946, 0.4363], ["Mg", 0.9912, 0.0555, 0.4151], ["O", 0.6531, 0.0265, 0.6783], ["Ga", 0.6584, 0.7721, 0.4942], ["Mg", 0.0605, 0.5795, 0.314], ["Mg", 0.314, 0.5533, 0.2092], ["O", 0.6085, 0.5554, 0.7389], ["O", 0.5391, 0.3968, 0.9875], ["O", 0.4007, 0.5834, 0.8571], ["Mg", 0.7003, 0.8804, 0.7559], ["Mg", 0.7794, 0.6167, 0.714], ["Mg", 0.1552, 0.3984, 0.5117], ["O", 0.9952, 0.3295, 0.5202], ["Mg", 0.482, 0.0421, 0.6586], ["O", 0.7643, 0.5318, 0.1258], ["Mg", 0.6145, 0.5292, 0.567], ["Mg", 0.5236, 0.7811, 0.1093], ["Mg", 0.4269, 0.9112, 0.9003], ["O", 0.5035, 0.9399, 0.0558], ["Ga", 0.805, 0.5437, 0.4263], ["Mg", 0.2464, 0.6709, 0.878], ["O", 0.6589, 0.2646, 0.1897], ["O", 0.7216, 0.7555, 0.6393], ["Mg", 0.2022, 0.8971, 0.5638], ["Mg", 0.1663, 0.3195, 0.7993], ["O", 0.5194, 0.8084, 0.7848], ["O", 0.4153, 0.0559, 0.8113], ["O", 0.2225, 0.2928, 0.3973]]}, "run_times": ["r²SCAN and HSE06 on the channel's crystal in our DFT code (8 atoms): 8 s on 16 vCPUs (Intel Xeon).", "melt, quench and vibrations of the glass with PET-MAD, 6 runs (131 atoms): 2,876 to 3,607 s each on 4 vCPUs (AMD EPYC).", "r²SCAN relaxation of the glass in our DFT code, 6 runs (131 atoms): 133 to 671 s each on 16 vCPUs (AMD EPYC, Intel Xeon).", "levels of the glass in our DFT code, once with HSE06 and twice with dielectric-dependent PBE0, 6 runs (131 atoms): 381 to 1,175 s each on 16 vCPUs (AMD EPYC).", "melt and quench of the insulator on the channel with PET-MAD, 10 runs (303 atoms): 1,230 to 1,816 s each on 16 vCPUs (AMD EPYC, Intel Xeon).", "r²SCAN relaxation of the stack in our DFT code, 10 runs (399 atoms): 171 to 606 s each on 16 vCPUs (Intel Xeon)."]}